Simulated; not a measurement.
{"formula": "MnAsO4", "space_group": "Pnma", "property": "orbital make-up of the electronic states", "method": {"name": "r²SCAN+U (U = 1.7 eV on Mn), with Löwdin's projections of the states", "program": "our DFT code", "known_error": "In our tests on eleven compounds of Cr to Ni, VASP's U, which acts on other orbitals than our DFT code's, gave the d states 1 to 9 points more of the valence edge, in one made the lowest empty state another band's, and moved the d states' centre up by up to 0.4 eV and the anion's p down by up to 0.6 in the five where those were compared, while another choice of orbitals often changes a share by 10 to 60% of itself."}, "notes": ["Our DFT code projects the states on free atoms' orbitals, made orthogonal by Löwdin's method, and our own script averages over energy, so counts and shares are approximate.", "A shell's centre is the mean energy of the middle 80% of its filled states, over all its element's atoms, and its marks are the means around their 10% and 90% points. Its count includes its share of the bonds, so a formally empty shell has one too.", "What a shell has below the lowest energy that is counted, as in the 2s bands of N, O and F, is left out, so its count can be short.", "Energies are from the valence-band top, and states are counted down to −12 eV, or −17 for As 4s. A shell may have gaps between its marks, so its centre is a mean and needn't be a level. Weight in a distant band can pull a mark far out, and the centre too.", "The U lowers the filled states of the shell that it acts on and raises the empty ones, so these figures depend on its size.", "The shares of the highest filled and the lowest empty state are means over any states that are degenerate with them. Those within 0.3 eV can differ, since a flatter band nearby can outweigh that state.", "The rest of the states lies in shells that aren't named, such as most elements' outer s, or in no orbital, as between the atoms. Most metals' empty p shells aren't projected on, so their neighbours' counts and shares take in part of that weight.", "The remaining notes are on the crystal's structure and ground state.", "In our tests on oxides, the gap in r²SCAN with a U missed measured ones by 0.5 eV on average, and was about as often too wide as too narrow.", "r²SCAN+U can choose the wrong magnetic order, or give one to a crystal that really has none."], "caution": "The crystal's structure or ground state is in some doubt; see the notes after the results.", "values": {"filled_shells": {"Mn 3d": {"electrons_per_atom": 4.9, "centre_eV": -3.4, "lower_mark_eV": -5.8, "upper_mark_eV": -0.9}, "As 4s": {"electrons_per_atom": 0.5, "centre_eV": -9.16, "lower_mark_eV": -9.4, "upper_mark_eV": -7.4}, "As 4p": {"electrons_per_atom": 1.2, "centre_eV": -5.39, "lower_mark_eV": -6.4, "upper_mark_eV": -2.7}, "O 2p": {"electrons_per_atom": 5.0, "centre_eV": -3.15, "lower_mark_eV": -6.6, "upper_mark_eV": -1.1}}, "shares_within_0.3_eV_of_the_valence_band_top_percent": {"O 2p": 59, "Mn 3d": 37, "the rest": 3}, "shares_within_0.3_eV_of_the_conduction_band_bottom_percent": {"Mn 3d": 57, "O 2p": 30, "As 4p": 2, "As 4s": 1, "the rest": 9}, "shares_of_the_highest_filled_state_percent": {"O 2p": 63, "Mn 3d": 34, "the rest": 3}, "shares_of_the_lowest_empty_state_percent": {"Mn 3d": 61, "O 2p": 23, "As 4p": 2, "As 4s": 1, "the rest": 13}}, "structure": {"cell": {"a": 10.073, "b": 6.033, "c": 4.958}, "sites": [["Mn", "4c", 0.2197, 0.25, 0.0719], ["As", "4c", 0.4043, 0.25, 0.5899], ["O", "4c", 0.0683, 0.25, 0.8505], ["O", "4c", 0.3823, 0.25, 0.2538], ["O", "8d", 0.1727, 0.5369, 0.2505]], "relaxed_in": "r²SCAN+U (U = 1.7 eV on Mn)", "starting_structure": "a calculated one from the Alexandria database"}, "ground_state": {"method": "r²SCAN+U", "program": "our DFT code", "energy_above_hull_meV_per_atom": 36, "magnetic_order": "antiferromagnetic"}, "notes_on_the_results": {"notes": ["The remaining notes are on the crystal's structure and ground state.", "The crystal lies 36 meV per atom above another structure of this formula, a measured one (COD 4344916) in space group P2_1/c.", "In rougher runs, whose k-points may differ, another magnetic order lies only 2.0 meV per Mn above the one that is given, and has a gap in r²SCAN+U that is about 0.6 eV narrower.", "The electrons with a U may settle in several states, and this is the lowest that a search found in this cell."]}, "run_times": {"this_property": ["Our DFT code, r²SCAN+U single point with density of states (24 atoms, 60 k-points, 594-point k-mesh for the density of states, spin-polarised): 1.8 min on 16 vCPUs (AMD EPYC)."]}}